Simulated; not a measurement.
{"formula": "MnGa2Se3S", "space_group": "P1", "property": "magnetic ordering temperature, exchange couplings and magnons", "method": {"name": "r²SCAN fit to collinear orders' energies, with a classical Monte Carlo", "program": "The DFT code and UppASD 6.0.2", "known_error": "On insulators in our tests, it came within a quarter of the measured ordering temperature for 8 of 17, and was mostly too high."}, "notes": ["The couplings are from the energies of collinear orders, with the relaxed crystal held. 28 runs were made, in cells of up to 28 atoms. The k-meshes have 16 to 32 points.", "The magnons are from linear spin-wave theory without anisotropy.", "The Curie–Weiss temperature is much rougher than an ordering temperature, and can have the wrong sign where couplings compete.", "A coupling's neighbours are the number of such pairs that an atom of its first site has, on average.", "With the same couplings, quantum spins S would have mean-field and Curie–Weiss temperatures (S + 1)/S times as large as these classical ones.", "For Cr, Mn, Fe and Ni, r²SCAN's couplings are about 1.2 to 2.2 times too strong (judging by Alaei et al., arXiv:2504.15764). Classical spins order too low, which partly hides that in the temperature.", "The remaining notes are on the crystal's structure and ground state.", "r²SCAN can choose the wrong magnetic order, or give one to a crystal that really has none."], "caution": "Some of these results are doubtful; see the notes after them.", "structure": {"cell": {"a": 5.617, "b": 5.674, "c": 6.647, "alpha": 115.18, "beta": 114.21, "gamma": 90.54}, "sites": [["Mn", "1a", 0, 0, 0], ["Ga", "1a", 0.2412, 0.7315, 0.4869], ["Ga", "1a", 0.4842, 0.4854, 0.9931], ["Se", "1a", 0.104, 0.5861, 0.7231], ["Se", "1a", 0.6048, 0.1196, 0.7238], ["Se", "1a", 0.8573, 0.8676, 0.2614], ["S", "1a", 0.372, 0.3828, 0.2475]], "relaxed_in": "r²SCAN", "starting_structure": "a calculated one from the Open Quantum Materials Database"}, "values": {"neel_temperature_K": 15, "mean_field_temperature_K": 22, "curie_weiss_temperature_K": -39, "model_keeps_the_order": true, "magnon_bandwidth_meV": 3.1, "fastest_magnon_speed_km_per_s": 2.5, "slowest_magnon_speed_km_per_s": 0.35, "mean_spins_with_what_they_induce_μB": {"Mn": 5.0}, "chief_couplings": [{"pair": "Mn–Mn", "distance_Å": 5.62, "neighbours": 2, "spins": "parallel", "J_meV": -0.43}, {"pair": "Mn–Mn", "distance_Å": 5.67, "neighbours": 2, "spins": "opposed", "J_meV": -0.51}, {"pair": "Mn–Mn", "distance_Å": 6.65, "neighbours": 4, "spins": "half opposed", "J_meV": -0.33}, {"pair": "Mn–Mn", "distance_Å": 6.68, "neighbours": 2, "spins": "parallel", "J_meV": -0.33}, {"pair": "Mn–Mn", "distance_Å": 6.72, "neighbours": 2, "spins": "opposed", "J_meV": -0.51}, {"pair": "Mn–Mn", "distance_Å": 7.95, "neighbours": 2, "spins": "opposed", "J_meV": -1.29}, {"pair": "Mn–Mn", "distance_Å": 8.02, "neighbours": 2, "spins": "opposed", "J_meV": -1.26}]}, "ground_state": {"method": "r²SCAN", "program": "dft", "energy_above_hull_meV_per_atom": 4, "magnetic_order": "antiferromagnetic"}, "notes_on_the_results": {"notes": ["They are fitted to E = −Σ J e·e over pairs of unit vectors, so a positive J favours parallel spins. There are 8 couplings, out to 8.0 Å, which take in those of longer bonds. The fit misses the energies by 0.14 meV per spin, where those energies span 8.0 meV per spin. So large a misfit could hide weak couplings that matter, so the results are rough.", "All of one atom's couplings add up to: Mn +5.77 meV. In such a sum each counts as positive where it favours this order. In the model, parallel spins lie 7.9 meV per spin above this order, with the structure held.", "In the model this order is stable against every small turn, so no spiral, canting or other order lies lower.", "The remaining notes are on the crystal's structure and ground state.", "Without a U, the gap in r²SCAN of a compound with moments on an open d shell can be several times too narrow."]}, "run_times": {"this_property": ["r²SCAN single point, 28 runs (spin-polarised): from 11 s (14 atoms, 32 k-points) to 52 s (28 atoms, 3×3×3 k-mesh) on 16 vCPUs (AMD EPYC), summing to 11 min.", "UppASD, classical Heisenberg Monte Carlo temperature scan with the model's ground state and spin waves (2 spins and 16 couplings per cell, supercells of some thousands of spins): 18 s on 16 vCPUs (AMD EPYC).", "Together these used 3.0 vCPU-hours."]}}